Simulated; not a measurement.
{"formula": "Pd2PtGa", "space_group": "P4/mmm", "property": "plasma frequency and Fermi velocity", "method": {"name": "r²SCAN", "program": "The DFT code and BoltzTraP2 26.3.1", "known_error": "In our tests on 28 metals, its plasma frequencies missed the measured ones by 13% in the median and were mostly too high, most of all in the magnets Fe and FeSn, at 1.7 and 2.6 times the measured."}, "notes": ["BoltzTraP2 interpolated the bands from 765 irreducible k-points. The sums over the Fermi surface are at 300 K, without spin–orbit coupling. The plasma frequency is Drude's, unscreened. All electrons are taken to have one mean free path λ, which isn't calculated. Correlations that make electrons heavier are left out."], "structure": {"cell": {"a": 3.876, "c": 3.924}, "sites": [["Pd", "2e", 0, 0.5, 0.5], ["Pt", "1a", 0, 0, 0], ["Ga", "1c", 0.5, 0.5, 0]], "relaxed_in": "r²SCAN", "starting_structure": "a calculated one from the Alexandria database"}, "values": {"plasma_frequency_eV": 4.79, "rms_fermi_velocity_1e5_m_per_s": 3.77, "resistivity_times_mean_free_path_1e-16_ohm_m2": 9.05, "lowest_plasma_frequency_eV": 4.73, "highest_plasma_frequency_eV": 4.93, "resistivity_times_mean_free_path_along_best_axis_1e-16_ohm_m2": 8.62, "resistivity_times_mean_free_path_along_worst_axis_1e-16_ohm_m2": 9.29}, "ground_state": {"method": "r²SCAN", "program": "dft", "energy_above_hull_meV_per_atom": 47, "magnetic_order": "none"}, "notes_on_the_results": {"notes": ["The plasma frequency is 4.73 eV in the ab plane and 4.93 along c, with a root mean square of 4.79. On their own k-mesh, these sums have 0.91 states per eV and atom at the Fermi level.", "The resistivity times λ is 9.29 × 10⁻¹⁶ Ω m² in the ab plane and 8.62 along c, with a harmonic mean of 9.05.", "The remaining notes are on the crystal's structure and ground state.", "Another structure of this formula, one from Alexandria in space group Fmmm, lies 39 meV per atom below the crystal."]}, "run_times": {"this_property": ["r²SCAN single point with band energies, 5 runs (4 atoms, 686 k-points): from 5 s (bands at 128 k-points) to 20 s (bands at 320 k-points) on 4 vCPUs, summing to 47 s.", "BoltzTraP2, band interpolation and Boltzmann transport, 3 runs (4 atoms, 7 bands): from 5 s (128 irreducible k-points) to 9 s (765 irreducible k-points) on 4 vCPUs (AMD EPYC), summing to 19 s.", "Together these used 4.4 vCPU-minutes."]}}